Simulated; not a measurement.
{"reaction": "[WO₂F(OH)₂(H₂O)]⁻ + e⁻ ⇌ [WOF(OH)₄]²⁻", "what": "Reduction of W(VI) with 1 × fluoride, at a net charge of −1, to W(V), with no proton", "ligand": {"name": "fluoride", "as_a_neutral_molecule": "HF", "SMILES_without_its_movable_protons,_and_with_its_donors_numbered": "[F-:1]"}, "about": "An equilibrium in water at 25 °C and infinite dilution, of the sort that decides what wet etches, cleans and polishes dissolve and keep in solution. A complex here has one central atom, and is given in its lowest form found, with whatever number of bound waters that has. Ions and ligands are crossed to fill series, so many of these species would really precipitate, polymerise or react further, or form too slowly to be seen, and none of that is considered.", "series": ["Reduction of M(VI) with 1 × fluoride, at a net charge of −1, to M(V), with no proton", "Reduction of W(VI) with 1 × L, at a net charge of −1, to W(V), with no proton", "Reduction of W(VI) with n × fluoride, at a net charge of −1, to W(V), with no proton", "Reduction of W(VI) with 1 × fluoride, at a net charge of q, to W(V), with no proton"], "method": {"solvent": "There are two models of the water, both inside a continuum. The fuller one gives each solute 12 explicit outer waters, beyond any that are bound to its centre. The other has no outer waters. The continuum has no hydrogen bonds, and hydrates small or highly charged ions too weakly, so without outer waters a reaction that neutralises charge is often too favourable by many powers of ten.", "structures": "The learned potential OrbMol-v2, with a cheap continuum and corrections from DFT, searched the number of bound waters, the donors, the protons' places, the shape and the conformation. The lowest forms were then relaxed in B3LYP-D4 by PySCF, in C-PCM water with SMD's radii, with def2-SVP on H to F, def2-TZVP on heavier atoms (less the main groups' f functions), and diffuse functions on N, chalcogens and halogens. They were ranked by their free energy in ωB97M-V, the main method, less 8 kJ/mol for each bound water, which is our estimate of its gain from outer waters. The lowest was given outer waters, as were any close second and any likely form with one or two more bound waters, which may last only among outer ones. The lowest of those was then taken, by that method and the potential's vibrations, or by DFT's own where those were in doubt. It's used in every method. The model with no outer waters uses the form from which that cluster was begun, which needn't be its own lowest. Except under its clusters, a species is described below as it is with no outer waters.", "outer_waters": "The learned potential searched about 250 arrangements of the outer waters on that form, and B3LYP-D4 relaxed the whole of the likeliest cluster in which the solute keeps its protons and ligands. Its vibrations are from one-sided differences of DFT's forces, less the potential's estimate of their anharmonic error. A solute X has the chemical potential of X(H₂O)₁₂, less that of (H₂O)₁₂ at a twelfth of the liquid's concentration. One minimum so stands for the liquid's many arrangements. Bound waters may come off as it relaxes, which leaves more than 12 outer ones, and those further ones are subtracted at water's own chemical potential. The solute's conformation isn't searched again among the waters, so it may keep an inner hydrogen bond that they would really open. A free ligand, or an ion with only water's ligands, usually has the mean of two or three independent searches. Any CCSD(T) value with outer waters is ωB97M-V's, plus what CCSD(T) changes in the reaction without them, in which each proton is for this counted as H₃O⁺ less H₂O. There is none if a species has another form among the waters.", "free_energies": "All methods share the terms for nuclear motion: a rigid rotor with B3LYP-D4's unscaled harmonic vibrations, from differences of its forces, with Grimme's free-rotor entropy for modes under about 100 cm⁻¹. Small imaginary wavenumbers, which waters' nearly free turns often give, count as real. The terms include the spin's multiplicity and the symmetry number, which for a complex and its clusters is that of its donors on the nearest ideal polyhedron, halved if it's chiral and its ligand isn't. A linear complex has the whole molecule's, if that is larger. Other forms, conformers and orbital degeneracy aren't counted. Solutes are at 1 mol/L, and water is the pure liquid.", "stand_ins": "So it searched again, with a closed-shell element standing in for the centre, for the forms and outer waters of [WO₂F(OH)₂(H₂O)]⁻, and for the forms and outer waters of [WOF(OH)₄]²⁻. DFT relaxed both results with the real element, and the second was taken if it was clearly lower or a new form.", "energies": "Final energies are single points by PySCF, in the def2-TZVPD basis with density fitting, in SMD's continuum of water at 25 °C, with SMD18's radii for Br and I and at least 2 Å for each metal. Elements past Kr have def2's scalar-relativistic core potentials, and there is no other relativity, no spin–orbit coupling and no counterpoise correction. The second continuum is C-PCM, with 1.2 times the van der Waals radii (1.32 Å for H, and at least 2.4 Å for metals) and no surface tensions. The values in a vacuum are on the same structures. There most ions with two or more negative charges don't bind their last electrons, which only the basis holds in. Open shells are unrestricted. Several fillings of the centre's open shell were tried where its levels lie close.", "water": "With outer waters, a water molecule's chemical potential is the step from (H₂O)₁₂ to (H₂O)₁₃, by the means of about 16 searches of each. Without them, it's that of one molecule in the continuum, at 55.34 mol/L.", "protons": "With outer waters, the proton's chemical potential is calculated, as the step from (H₂O)₁₂ to H⁺(H₂O)₁₂. Without them it isn't calculated: its hydration free energy is −1112.5 kJ/mol, which Tissandier and colleagues derived from measurements (as given by Kelly, Cramer and Truhlar, J. Phys. Chem. B 111, 408).", "electrons": "The electron is at the standard hydrogen electrode, with H₂ gas at 1 bar calculated in the same method.", "properties": "Charges, spins and Wiberg's bond orders are of ωB97M-V's orbitals in SMD, in intrinsic atomic orbitals that are built on the free atoms' Hartree–Fock orbitals. The frontier levels are that calculation's too, where the lowest empty one is often a diffuse state, and the dipole is about the centre of mass.", "tests": "Of 464 species that were searched again with twice the starts, 13 came out over 14 kJ/mol lower with outer waters, which is 2.5 powers of ten in a constant, and 13 as much higher. The largest fall was 25 kJ/mol. Of 925 searches of outer waters on ions that had several, 1 ended over 25 kJ/mol above their middle one, or the lower of two. Such a stray is left out, but wouldn't be noticed in a complex with a ligand, which nearly always has only one. In 189 reactions with no outer waters, ωB97M-V/def2-QZVPPD was 2.9 kJ/mol from the main method on average (4.2% of their free energies' mean size). In 189 reactions with no outer waters, ωB97M-V by Psi4 was 0.9 kJ/mol from the main method on average (1.3% of their free energies' mean size).", "runs": "The runs below include those on rival forms, whose warnings needn't apply to the forms that are used."}, "results": [{"model": "with 12 outer waters", "equation": "[WO₂F(OH)₂(H₂O)]⁻ + e⁻ ⇌ [WOF(OH)₄]²⁻", "known_error": "Against 76 potentials that were measured, or follow from measured constants, ωB97M-V's values with 12 outer waters were 0.20 V off on average (34% of their mean size), with a mean error of +0.12. The other methods' average misses were: PBE0-D3(BJ) 0.19, r²SCAN-D4 0.31, CCSD(T) 0.08 (on 12). Between like-charged cases that differ only in the ion or the ligand, the 104 changes were off by 35% of their measured mean size, and 96% of the 83 of 0.2 V or more had the right sign. Within one oxidation state, the 46 changes were off by 14% of their measured mean size, and 100% of the 35 of 0.2 V or more had the right sign. The check of ωB97M-V, whose marks were 0.3 V, 50% and 85%, was passed. For the 4 with this case's charges, the mean error was +0.44. Too few have this ion or this ligand to give an error for those.", "scatter": "Independent searches of one solute's outer waters scatter by about 6 kJ/mol, which here is a standard deviation of about 0.08 in the value.", "standard potential against the hydrogen electrode, in V": {"ωB97M-V": -0.97, "PBE0-D3(BJ)": -1.08, "r²SCAN-D4": -1.36}, "agreement": "The 3 methods agree in sign, and span 0.39, or 40% of ωB97M-V's value. They share the structures and the model of the water, whose errors aren't in that spread."}, {"model": "with no outer waters", "equation": "[WO₂F(OH)₂(H₂O)]⁻ + e⁻ ⇌ [WOF(OH)₄]²⁻", "known_error": "Against 76 potentials that were measured, or follow from measured constants, ωB97M-V's values with no outer waters were 0.47 V off on average (83% of their mean size), with a mean error of +0.43. The other methods' average misses were: PBE0-D3(BJ) 0.36, r²SCAN-D4 0.27, LC-ωPBE-D3(BJ) 0.44, CCSD(T) 0.29 (on 12). Between like-charged cases that differ only in the ion or the ligand, the 104 changes were off by 29% of their measured mean size, and 99% of the 83 of 0.2 V or more had the right sign. Within one oxidation state, the 46 changes were off by 18% of their measured mean size, and 100% of the 35 of 0.2 V or more had the right sign. The check of ωB97M-V, whose marks were 0.3 V, 50% and 85%, was missed. For the 4 with this case's charges, the mean error was +0.18. Too few have this ion or this ligand to give an error for those.", "standard potential against the hydrogen electrode, in V": {"ωB97M-V": -1.15, "PBE0-D3(BJ)": -1.44, "r²SCAN-D4": -1.66, "LC-ωPBE-D3(BJ)": -1.23}, "agreement": "The 4 methods agree in sign, and span 0.51, or 44% of ωB97M-V's value. They share the structures and the model of the water, whose errors aren't in that spread.", "in_another_continuum": {"ωB97M-V in C-PCM": -1.35}}], "free_energy's_parts_kJ_per_mol, with H₂ as the reductant": {"ωB97M-V energy in a vacuum": 1843.2, "ωB97M-V SMD solvation": -597.4, "the protons' cited hydration": -1112.5, "B3LYP-D4 nuclear motion, with spin and symmetry": -22.4, "total with no outer waters": 110.8, "ωB97M-V change to the model with outer waters": -16.9, "total with 12 outer waters": 94.0}, "species": [{"species": "[WO₂F(OH)₂(H₂O)]⁻", "spin": "singlet", "coordination_number": 6, "shape": "distorted octahedral", "opposite_each_other": ["F and O", "H₂O and O", "OH and OH"], "bonds_to_the_centre": [{"donor": "F", "B3LYP-D4_lengths_Å": [2.038], "ωB97M-V_bond_orders": [0.42]}, {"donor": "O", "B3LYP-D4_lengths_Å": [1.745, 1.75], "ωB97M-V_bond_orders": [1.59, 1.6]}, {"donor": "OH", "B3LYP-D4_lengths_Å": [1.962, 1.963], "ωB97M-V_bond_orders": [0.71, 0.71]}, {"donor": "H₂O", "B3LYP-D4_lengths_Å": [2.478], "ωB97M-V_bond_orders": [0.15]}], "ωB97M-V_charges_e": {"W": 2.09, "F": -0.68, "O, on average": -0.78, "OH, on average": -0.48, "H₂O": 0.1}, "most_positive_proton": {"on": "O", "ωB97M-V_charge_e": 0.424, "B3LYP-D4_bond_length_Å": 0.971}, "ωB97M-V_levels_eV": {"highest filled": -10.412, "lowest empty": 0.855}, "ωB97M-V_dipole_D": 8.61, "ωB97M-V_SMD_solvation_energy_kJ_per_mol": -317.7, "B3LYP-D4_zero_point_energy_kJ_per_mol": 153.3, "symmetry_number": 1, "searched": {"relaxations by the learned potential": 528, "constitutions ranked by DFT": 26, "forms that DFT began to relax": 15}, "other_forms": [{"form": "[WO₂F(OH)₂]⁻", "spin": "singlet", "shape": "square pyramidal", "donors": {"F": 1, "O": 2, "OH": 2}, "free_energy_above_it_with_no_outer_waters_kJ_per_mol": {"ωB97M-V": -3.4, "PBE0-D3(BJ)": -9.1, "r²SCAN-D4": -2.9, "LC-ωPBE-D3(BJ)": -6.7}}, {"form": "[WO₃F]⁻", "spin": "singlet", "shape": "tetrahedral", "donors": {"F": 1, "O": 3}, "free_energy_above_it_with_no_outer_waters_kJ_per_mol": {"ωB97M-V": 5.0, "PBE0-D3(BJ)": -5.7, "r²SCAN-D4": 7.2, "LC-ωPBE-D3(BJ)": 1.6}}], "B3LYP-D4_harmonic_wavenumbers_cm⁻¹": "97 146 160 164 177 214 216 258 283 302 308 333 361 439 441 539 555 591 735 756 866 945 1571 3756 3794 3796 3832", "B3LYP-D4_atoms_Å": "W 0.000 0.000 0.000; F 0.808 -1.214 1.423; O -0.375 1.458 -0.892; O -1.242 0.389 1.468; O -0.862 -1.250 -0.859; O 1.803 -0.187 -0.751; O 1.316 1.566 1.398; H 2.261 1.340 1.409; H -1.178 -0.220 2.219; H 1.042 1.549 2.330; H 2.342 -0.878 -0.335", "its_clusters_with_outer_waters": [{"hydrogen_bonds_given_to_the_outer_waters": 4, "hydrogen_bonds_taken_from_them": 6, "ωB97M-V_charge_on_them_e": -0.06, "B3LYP-D4_bonds_to_the_centre_Å": {"F": [2.057], "O": [1.756, 1.772], "OH": [1.918, 1.94], "H₂O": [2.4]}, "ωB97M-V_chemical_potential_less_that_with_no_outer_waters_kJ_per_mol": -6.2}], "the_first_cluster's_B3LYP-D4_atoms_Å": "W 0.000 0.000 0.000; F 0.040 -1.857 0.885; O 0.324 1.687 -0.434; O -0.973 0.436 1.620; O -1.351 -0.405 -1.046; O 1.442 -0.748 -1.019; O 1.754 0.219 1.624; H 2.670 0.224 1.250; H -0.999 -0.168 2.412; H 1.686 1.070 2.131; H 2.161 -1.343 -0.683; O 1.694 -1.453 3.844; H 2.227 -1.079 4.560; H 1.787 -0.828 3.085; O 1.628 2.527 3.056; H 0.654 2.741 3.027; H 1.859 2.435 3.993; O -2.467 -3.156 2.531; H -2.773 -2.745 1.685; H -3.280 -3.401 2.998; O -0.977 2.988 2.586; H -0.779 3.550 1.802; H -1.066 2.075 2.213; O -1.096 -1.124 3.811; H -0.150 -1.358 3.924; H -1.538 -1.915 3.421; O -3.313 -1.971 0.180; H -3.606 -2.617 -0.480; H -2.624 -1.436 -0.279; O 2.998 2.514 -0.720; H 2.071 2.185 -0.698; H 2.990 3.238 -0.054; O 4.248 0.459 0.520; H 3.892 1.241 0.016; H 4.896 0.817 1.144; O -0.052 4.307 0.281; H 0.846 4.529 0.604; H 0.058 3.396 -0.078; O 3.551 -2.199 -0.117; H 3.133 -2.633 0.665; H 3.953 -1.370 0.212; O 2.000 -3.398 1.835; H 2.106 -2.933 2.688; H 1.230 -2.925 1.442; O 2.599 4.384 1.306; H 2.367 3.786 2.058; H 3.163 5.081 1.672"}, {"species": "[WOF(OH)₄]²⁻", "spin": "doublet", "spins_tried": ["doublet"], "ωB97M-V_⟨S²⟩": 0.754, "coordination_number": 6, "shape": "octahedral", "opposite_each_other": ["F and O", "OH and OH", "OH and OH"], "bonds_to_the_centre": [{"donor": "F", "B3LYP-D4_lengths_Å": [2.094], "ωB97M-V_bond_orders": [0.37]}, {"donor": "O", "B3LYP-D4_lengths_Å": [1.755], "ωB97M-V_bond_orders": [1.62]}, {"donor": "OH", "B3LYP-D4_lengths_Å": [2.015, 2.035, 2.036, 2.07], "ωB97M-V_bond_orders": [0.63, 0.59, 0.59, 0.56]}], "ωB97M-V_charges_e": {"W": 1.91, "F": -0.73, "OH, on average": -0.59, "O": -0.82}, "ωB97M-V_spin_on_the_centre": 0.94, "most_positive_proton": {"on": "O", "ωB97M-V_charge_e": 0.377, "B3LYP-D4_bond_length_Å": 0.969}, "ωB97M-V_levels_eV": {"highest filled": -6.789, "lowest empty": 0.986}, "ωB97M-V_dipole_D": 3.01, "ωB97M-V_SMD_solvation_energy_kJ_per_mol": -915.1, "B3LYP-D4_zero_point_energy_kJ_per_mol": 145.7, "symmetry_number": 4, "searched": {"relaxations by the learned potential": 264, "constitutions ranked by DFT": 13, "forms that DFT began to relax": 14}, "B3LYP-D4_harmonic_wavenumbers_cm⁻¹": "139 143 152 175 190 198 231 236 272 277 302 337 358 369 465 466 502 552 707 742 760 762 883 3770 3774 3778 3814", "B3LYP-D4_atoms_Å": "W 0.000 0.000 0.000; F -0.822 1.677 -0.948; O 1.084 -0.287 -1.674; O -1.489 -0.984 -0.979; O -1.309 0.666 1.459; O 0.525 -1.334 1.013; O 1.434 1.332 0.562; H 1.916 0.211 -1.685; H -2.356 -0.869 -0.562; H -1.768 1.457 1.143; H 1.150 1.913 1.284", "its_clusters_with_outer_waters": [{"hydrogen_bonds_given_to_the_outer_waters": 3, "hydrogen_bonds_taken_from_them": 9, "ωB97M-V_charge_on_them_e": -0.61, "B3LYP-D4_bonds_to_the_centre_Å": {"F": [2.165], "O": [1.745], "OH": [1.996, 2.023, 2.038, 2.072]}, "ωB97M-V_chemical_potential_less_that_with_no_outer_waters_kJ_per_mol": -30.1}], "the_first_cluster's_B3LYP-D4_atoms_Å": "W 0.000 0.000 0.000; F -1.076 1.390 -1.263; O 1.326 -0.104 -1.488; O -1.096 -1.339 -1.077; O -1.638 0.422 1.197; O 0.698 -1.123 1.139; O 0.875 1.714 0.625; H 2.136 0.445 -1.424; H -1.945 -1.557 -0.643; H -1.938 1.348 1.146; H 0.359 2.192 1.292; O -1.408 -0.216 3.771; H -1.485 0.053 2.809; H -2.029 0.359 4.242; O -2.252 3.170 0.307; H -1.850 2.603 -0.393; H -3.183 3.260 0.054; O -1.858 -0.892 -3.615; H -2.439 -0.117 -3.605; H -1.603 -1.033 -2.660; O -0.554 -3.614 1.644; H -1.127 -3.385 2.409; H -0.097 -2.773 1.433; O -3.462 -1.448 0.617; H -4.212 -1.044 0.157; H -2.880 -0.684 0.883; O 1.810 3.404 -1.279; H 1.425 2.837 -0.558; H 1.257 3.194 -2.064; O -2.157 -2.836 3.814; H -1.820 -3.217 4.639; H -1.903 -1.878 3.852; O 1.561 -2.817 -4.317; H 1.309 -1.859 -4.329; H 1.096 -3.206 -5.073; O 0.303 -3.572 -1.875; H 0.722 -3.316 -2.724; H -0.201 -2.772 -1.589; O 0.069 2.550 -3.351; H -0.431 2.139 -2.605; H 0.443 1.772 -3.809; O 0.779 -0.188 -4.091; H -0.187 -0.388 -4.073; H 1.012 -0.169 -3.119; O 3.719 1.473 -1.532; H 4.048 1.427 -2.442; H 3.135 2.273 -1.509"}], "run_times": ["a search by a learned potential (OrbMol-v2, with a cheap continuum), with single points by B3LYP-D4 in C-PCM water in PySCF, 2 runs (3 to 14 atoms): 18 to 103 s each on 8 vCPUs (AMD EPYC).", "relaxation of the likeliest forms by B3LYP-D4 in C-PCM water, in PySCF, 5 runs (11 atoms): 104 to 558 s each on 8 vCPUs (AMD EPYC, Intel Xeon).", "a search by a learned potential (OrbMol-v2, with a cheap continuum), with single points and forces by B3LYP-D4 in C-PCM water in PySCF, 2 runs (14 atoms): 106 to 248 s each on 8 vCPUs (Intel Xeon).", "a search by a learned potential (OrbMol-v2, with a cheap continuum and a closed-shell stand-in for the centre), with single points by B3LYP-D4 in C-PCM water in PySCF (14 atoms): 70 s on 8 vCPUs (AMD EPYC).", "a search by a learned potential (OrbMol-v2, with a cheap continuum and a closed-shell stand-in for the centre), with single points and forces by B3LYP-D4 in C-PCM water in PySCF, 2 runs (14 atoms): 131 to 170 s each on 8 vCPUs (Intel Xeon).", "relaxation of the likeliest forms by B3LYP-D4 in C-PCM water, in PySCF (3 atoms): 17 s on 4 vCPUs (AMD EPYC).", "vibrations by B3LYP-D4 in C-PCM water, in PySCF, 5 runs (2 to 11 atoms): 5 to 481 s each on 4 vCPUs (AMD EPYC, Intel Xeon).", "def2-TZVPD single points in PySCF, in four functionals in SMD water, and in ωB97M-V also in C-PCM and a vacuum, 11 runs (2 to 11 atoms): 5 to 304 s each on 4 vCPUs (AMD EPYC, Intel Xeon).", "a search for forms with more bound waters by a learned potential (OrbMol-v2, with a cheap continuum), with single points by B3LYP-D4 in C-PCM water in PySCF (14 atoms): 33 s on 8 vCPUs (AMD EPYC).", "a search of outer waters by a learned potential (OrbMol-v2, with a cheap continuum), 3 runs (44 to 47 atoms): 494 to 992 s each on 32 vCPUs (AMD EPYC, Intel Xeon).", "relaxation with outer waters by B3LYP-D4 in C-PCM water, in PySCF, 6 runs (44 to 47 atoms): 539 to 1,510 s each on 16 vCPUs (AMD EPYC).", "a search of outer waters by a learned potential (OrbMol-v2, with a cheap continuum), with a closed-shell stand-in for the centre, 3 runs (44 to 47 atoms): 744 to 1,176 s each on 32 vCPUs (AMD EPYC, Intel Xeon).", "def2-TZVPD single points in PySCF, in three functionals in SMD water, 3 runs (44 to 47 atoms): 703 to 1,257 s each on 16 vCPUs (AMD EPYC).", "vibrations with outer waters by B3LYP-D4 in C-PCM water, in PySCF, 4 runs (47 atoms): 1,472 to 2,088 s each on 32 vCPUs (AMD EPYC, Intel Xeon).", "vibrations by B3LYP-D4 in C-PCM water, in PySCF (11 atoms): 152 s on 16 vCPUs (AMD EPYC).", "relaxation by B3LYP-D4 in C-PCM water, in PySCF (2 atoms): 17 s on 4 vCPUs (AMD EPYC)."]}